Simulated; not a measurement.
{"formula": "Ca4(CN2)N2", "space_group": "Pnma", "property": "spin–orbit splittings at the band edges", "method": {"name": "r²SCAN with spin–orbit coupling", "program": "dft", "known_error": "In our tests on 11 semiconductors with no atom heavier than tellurium, r²SCAN's split-off energies were typically 5% under the measured ones (in Carrier and Wei, arXiv:cond-mat/0403409), while its gaps are usually too narrow, and its spin splittings have had only one test against measurement (Sakano et al., arXiv:1205.3005)."}, "notes": ["The bands, and so the gap, were made self-consistent with spin–orbit coupling, with no atom moved.", "The crystal has an inversion, which with time reversal keeps every level twofold, so no band's spins are split.", "Coordinates of k are in the reciprocal axes of the conventional cell.", "The remaining notes are on the crystal's structure and ground state.", "The gap in r²SCAN is typically 20 to 30% too narrow, by our tests."], "values": {"r²SCAN_gap_without_the_coupling_eV": 2.14, "r²SCAN_gap_with_the_coupling_eV": 2.14, "valence_top_at": "near k = (0.42, 0, 0)", "conduction_bottom_at": "Γ", "valence_spin_splitting_meV": 0, "valence_spin_splitting_coefficient_α_eV_Å": 0, "conduction_spin_splitting_meV": 0, "conduction_spin_splitting_coefficient_α_eV_Å": 0}, "structure": {"cell": {"a": 11.414, "b": 3.555, "c": 13.841}, "sites": [["Ca", "4c", 0.1133, 0.25, 0.1718], ["Ca", "4c", 0.1403, 0.25, 0.7605], ["Ca", "4c", 0.3764, 0.25, 0.8845], ["Ca", "4c", 0.3797, 0.25, 0.46], ["C", "4c", 0.3603, 0.25, 0.0873], ["N", "4c", 0.2332, 0.25, 0.3154], ["N", "4c", 0.2672, 0.25, 0.0423], ["N", "4c", 0.4543, 0.25, 0.1318], ["N", "4c", 0.5003, 0.25, 0.6167]], "relaxed_in": "r²SCAN", "starting_structure": "a calculated one from the Materials Project"}, "ground_state": {"method": "r²SCAN", "program": "dft", "energy_above_hull_meV_per_atom": 0, "magnetic_order": "none"}, "notes_on_the_results": {"notes": ["Without the coupling, neither edge is a threefold level that lies clear of the other bands, so no split-off energy is given."]}, "run_times": {"this_property": ["r²SCAN+SOC single point with band energies (36 atoms, 20 k-points, with a search for the band edges over many further k-points): 38 s on 16 vCPUs (AMD EPYC)."]}}